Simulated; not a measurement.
{"formula": "AgSn2Bi", "space_group": "R-3m", "property": "plasma frequency and Fermi velocity", "method": {"name": "r²SCAN+rVV10", "program": "The DFT code and BoltzTraP2 26.3.1", "known_error": "In our tests on 28 metals, its plasma frequencies missed the measured ones by 13% in the median and were mostly too high, most of all in the magnets Fe and FeSn, at 1.7 and 2.6 times the measured."}, "notes": ["BoltzTraP2 interpolated the bands from 1456 irreducible k-points. The sums over the Fermi surface are at 300 K, without spin–orbit coupling. The plasma frequency is Drude's, unscreened. All electrons are taken to have one mean free path λ, which isn't calculated. Correlations that make electrons heavier are left out."], "structure": {"cell": {"a": 3.31, "c": 32.812}, "sites": [["Ag", "3a", 0, 0, 0], ["Sn", "6c", 0, 0, 0.4034], ["Bi", "3b", 0, 0, 0.5]], "relaxed_in": "r²SCAN+rVV10", "starting_structure": "a calculated one from the Alexandria database"}, "values": {"plasma_frequency_eV": 9.21, "rms_fermi_velocity_1e5_m_per_s": 13.7, "resistivity_times_mean_free_path_1e-16_ohm_m2": 8.23, "lowest_plasma_frequency_eV": 8.26, "highest_plasma_frequency_eV": 9.64, "resistivity_times_mean_free_path_along_best_axis_1e-16_ohm_m2": 7.63, "resistivity_times_mean_free_path_along_worst_axis_1e-16_ohm_m2": 9.78}, "ground_state": {"method": "r²SCAN+rVV10", "program": "dft", "energy_above_hull_meV_per_atom": 157, "magnetic_order": "none"}, "notes_on_the_results": {"notes": ["The plasma frequency is 9.64 eV in the ab plane and 8.26 along c, with a root mean square of 9.21. On their own k-mesh, these sums have 0.45 states per eV and atom at the Fermi level.", "The resistivity times λ is 7.63 × 10⁻¹⁶ Ω m² in the ab plane and 9.78 along c, with a harmonic mean of 8.23."]}, "run_times": {"this_property": ["r²SCAN+rVV10 single point with band energies, 5 runs (4 atoms, 432 k-points): from 10 s (bands at 88 k-points) to 17 s (bands at 320 k-points) on 4 vCPUs (Intel Xeon), summing to 69 s.", "r²SCAN+rVV10 single point with band energies, 2 runs (4 atoms, 432 k-points): 10 s (bands at 515 k-points) and 16 s (bands at 1,456 k-points) on 16 vCPUs (Intel Xeon).", "BoltzTraP2, band interpolation and Boltzmann transport, 4 runs (4 atoms): from 9 s (5 bands, 88 irreducible k-points) to 18 s (6 bands, 1,456 irreducible k-points) on 4 vCPUs (AMD EPYC), summing to 47 s.", "Together these used 15 vCPU-minutes."]}}